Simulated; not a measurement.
{"formula": "PrCuSn2", "space_group": "Cmcm", "property": "orbital make-up of the electronic states", "method": {"name": "r²SCAN, with Löwdin's projections of the states", "program": "our DFT code", "known_error": "In our tests on 61 crystals, our DFT code and VASP agreed within 0.05 eV on a centre and 1 point on a share nine times in ten, but another choice of orbitals often changes a share by 10 to 60% of itself, and typically moves a centre by 0.1 eV, or by 0.3 for an early metal's d and 0.7 for a metal's p."}, "notes": ["Our DFT code projects the states on free atoms' orbitals, made orthogonal by Löwdin's method, and our own script averages over energy, so counts and shares are approximate.", "A shell's centre is the mean energy of the middle 80% of its filled states, over all its element's atoms, and its marks are the means around their 10% and 90% points. Its count includes its share of the bonds, so a formally empty shell has one too.", "Energies are from the Fermi level, and states are counted down to −12 eV, or −17 for Pr 5d, Sn 5s and Sn 5p. A shell may have gaps between its marks, so its centre is a mean and needn't be a level. Weight in a distant band can pull a mark far out, and the centre too.", "Densities of states are of both spins, and are converged to about 5%, except beside narrow peaks and in dips. Those at the Fermi level are averaged over about 0.1 eV, so beside a steep edge they take in its tail.", "The rest of the states lies in shells that aren't named, such as most elements' outer s, or in no orbital, as between the atoms. Most metals' empty p shells aren't projected on, so their neighbours' counts and shares take in part of that weight.", "The d shell of Pr is wide enough to take in part of the neighbours' states, so its weight in the filled states and at the Fermi level can be too high.", "These states are calculated without spin–orbit coupling, which would split Sn 5p.", "The remaining notes are on the crystal's structure and ground state.", "Pr is calculated as trivalent, with its 4f electrons held in the core, so their moment and levels are left out. Its PAW file is pslibrary's, regenerated with an added f projector that was set by agreement with VASP.", "The ground state's values with spin–orbit coupling are our DFT code's without it, plus the changes that VASP finds in r²SCAN, since our DFT code can't add it with our PAW files that hold 4f electrons in the core."], "values": {"filled_shells": {"Pr 5d": {"electrons_per_atom": 2.3, "centre_eV": -2.38, "lower_mark_eV": -6.9, "upper_mark_eV": -0.5}, "Cu 3d": {"electrons_per_atom": 9.7, "centre_eV": -3.8, "lower_mark_eV": -4.4, "upper_mark_eV": -2.8}, "Sn 5s": {"electrons_per_atom": 1.4, "centre_eV": -8.05, "lower_mark_eV": -10.2, "upper_mark_eV": -3.1}, "Sn 5p": {"electrons_per_atom": 2.9, "centre_eV": -3.33, "lower_mark_eV": -7.1, "upper_mark_eV": -1.1}}, "states_at_the_fermi_level_per_eV_per_atom": 0.19, "mean_states_per_eV_per_atom_in_ranges_from_the_fermi_level": {"−1.5 to 0 eV": 0.35, "−0.3 to 0 eV": 0.24, "0 to 0.3 eV": 0.24, "0 to 1.5 eV": 0.49}, "shares_at_the_fermi_level_percent": {"Pr 5d": 44, "Sn 5p": 32, "Sn 5s": 11, "Cu 3d": 5, "the rest": 8}, "states_at_the_fermi_level_per_eV_per_atom_of_its_element": {"Pr 5d": 0.33, "Cu 3d": 0.037, "Sn 5s": 0.043, "Sn 5p": 0.12}}, "structure": {"cell": {"a": 4.465, "b": 18.792, "c": 4.555}, "sites": [["Pr", "4c", 0, 0.1052, 0.25], ["Cu", "4c", 0, 0.3238, 0.25], ["Sn", "4c", 0, 0.4565, 0.25], ["Sn", "4c", 0, 0.7493, 0.25]], "relaxed_in": "r²SCAN", "starting_structure": "a calculated one from the Materials Project"}, "ground_state": {"method": "r²SCAN", "program": "our DFT code", "energy_above_hull_meV_per_atom": 24, "magnetic_order_without_4f_moments": "none"}, "notes_on_the_results": {"notes": ["Within 1.5 eV of the Fermi level the density of states, per eV and atom and averaged over about 0.1 eV, is highest (0.73) at the upper end of that range. Within 1.5 eV of the Fermi level it is lowest (0.17) at +0.05 eV."]}, "run_times": {"this_property": ["Our DFT code, r²SCAN single point with density of states (8 atoms, 8×8×8 k-mesh, 15×15×15 k-mesh for the density of states): 48 s on 16 vCPUs (AMD EPYC)."]}}